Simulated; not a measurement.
{"formula": "Y6WBi2", "space_group": "P-62m", "property": "Bader charges", "method": {"name": "r²SCAN+rVV10, with Bader's analysis of the density", "program": "our DFT code", "known_error": "In our tests on over 100 crystals, our DFT code's and VASP's mean charges of an element differed by 0.01 e in the median, and by about 0.3 e at most, in perchlorates, where our DFT code's match a calculation with all the electrons."}, "notes": ["Sites are numbered by element in the order of the structure's list, and are given only where an element's atoms differ by 0.05 e or more.", "A Bader charge is not an oxidation state: in a salt it's usually smaller, and in an alloy it also counts how the atoms share the space.", "Our own script averages the atoms' charges, and gives any maximum of the density on a bond between two like atoms of a non-metal or metalloid to those atoms.", "Electrons between the atoms, as in an electride, count as an atom's unless the density has a maximum there.", "The values leave out spin–orbit coupling.", "The remaining notes are on the crystal's structure and ground state.", "The magnetic orders were compared without spin–orbit coupling, which is strong on W, and can change which is lowest."], "caution": "The crystal's structure or ground state is in some doubt; see the notes after the results.", "structure": {"cell": {"a": 8.228, "c": 4.406}, "sites": [["Y", "3f", 0.3943, 0, 0], ["Y", "3g", 0.7633, 0, 0.5], ["W", "1a", 0, 0, 0], ["Bi", "2d", "1/3", "2/3", 0.5]], "relaxed_in": "r²SCAN+rVV10", "starting_structure": "a calculated one from the Alexandria database"}, "values": {"mean_charges_e": {"Y": 1.33, "W": -3.91, "Bi": -2.04}, "charges_of_unlike_sites_e": {"Y1": 1.42, "Y2": 1.24}, "mean_basin_volumes_Å3": {"Y": 19.6, "W": 50.2, "Bi": 45.2}}, "ground_state": {"method": "r²SCAN+rVV10", "program": "our DFT code", "energy_above_hull_meV_per_atom": 73, "magnetic_order": "ferrimagnetic"}, "notes_on_the_results": {"notes": ["The remaining notes are on the crystal's structure and ground state.", "DFT often gives a metal weak moments that the real one lacks, so this one's may not be real."]}, "run_times": {"this_property": ["Our DFT code, r²SCAN+rVV10 single point with Bader charges (9 atoms, 396 k-points, spin-polarised): 39 s on 16 vCPUs (AMD EPYC)."]}}